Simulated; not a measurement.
{"formula": "ZrAl3", "space_group": "I4/mmm", "property": "relaxed structure and ground state", "method": {"name": "BLYP", "program": "dft", "in_general": "The crystal is relaxed with density functional theory in a plane-wave PAW code, using BLYP, a GGA functional, with spin. DFT starts from a learned potential's guess (PET-MAD or PET-OMat) where that lies near the starting structure, and from the starting structure too where the guess goes far. A few collinear magnetic orders are tried wherever a moment survives, and the relaxation keeps the starting symmetry unless such an order lowers it. All this is at 0 K, for perfectly ordered crystals, without zero-point energy, spin–orbit coupling, a Hubbard U or long-range dispersion forces."}, "structure": {"cell": {"a": 4.058, "c": 17.586}, "sites": [["Zr", "4e", 0, 0, 0.1187], ["Al", "4c", 0, 0.5, 0], ["Al", "4d", 0, 0.5, 0.25], ["Al", "4e", 0, 0, 0.3755]], "relaxed_in": "BLYP", "starting_structure": "a measured one from the Crystallography Open Database", "before_relaxation": {"space_group": "I4/mmm", "cell": {"a": 3.999, "c": 17.283}, "sites": [["Zr", "4e", 0, 0, 0.1189], ["Al", "4c", 0, 0.5, 0], ["Al", "4d", 0, 0.5, 0.25], ["Al", "4e", 0, 0, 0.375]]}}, "values": {"volume_Å3_per_atom": 18.1, "density_g_per_cm3": 3.95, "formation_energy_eV_per_atom": -0.478, "band_gap_eV": 0.0, "magnetic_order": "none"}, "measured": ["Measured at an unlisted temperature: a = 3.999 Å and c = 17.283 Å (Ma et al., Acta Crystallographica B, 1992; COD 2100751). The relaxed volume is 4.8% larger. In the measured cell, the relaxed fractional coordinates put every atom within 0.01 Å of its measured place."], "notes_on_the_results": {"notes": ["Relaxed ZrAl₃: space group I4/mmm, 8 atoms in the primitive cell, 18.10 Å³ per atom, 3.95 g/cm³", "Neighbours: Zr has 12 Al (4 at 2.87, 4 at 2.91 and 4 at 3.07 Å) [cuboctahedron]. Al1 has 8 Al (4 at 2.87 and 4 at 2.99 Å) and 4 Zr at 2.91 Å [cuboctahedron]. Al2 has 8 Al (4 at 2.87 and 4 at 3.00 Å) and 4 Zr at 3.07 Å [cuboctahedron]. Al3 has 4 Zr at 2.87 Å and 8 Al (4 at 2.99 and 4 at 3.00 Å) [cuboctahedron].", "Formation energy: −0.478 eV per atom, from hcp Zr (space group P6_3/mmc) and fcc Al (space group Fm-3m).", "Magnetism: no moments survive from a start with parallel spins.", "Band gap (BLYP): none, so it is a metal. Its electrons could fill whole bands, but these overlap the next by at least 1.84 eV. The density of states at the Fermi level, averaged over about 0.1 eV, is 0.27 per eV per atom."]}, "run_times": {"this_calculation": ["BLYP single point, 4 runs (8 atoms): from 4 s (243 k-points, spin-polarised, light settings) to 8 s (576 k-points) on 4 vCPUs, summing to 25 s.", "BLYP relaxation (8 atoms, 243 k-points, 7 steps): 6 s on 4 vCPUs (AMD EPYC).", "BLYP single point with band energies (8 atoms, 400 k-points, bands at 157 k-points): 8 s on 4 vCPUs (AMD EPYC).", "Together these used 2.6 vCPU-minutes."]}}